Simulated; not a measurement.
{"formula": "Sc2Ir2Ga3Ge", "space_group": "Cm", "property": "electric field gradients and quadrupole couplings", "method": {"name": "r²SCAN", "program": "dft", "known_error": "These runs use's own PAW data, which differ from the ground state's."}, "notes": ["The gradients are for atoms at rest. Vzz is the tensor's principal value of largest size. A coupling is the size of eQVzz/h, for the isotope's tabulated quadrupole moment Q (Stone, IAEA, INDC(NDS)-0833, 2021). A site's number counts its element's sites in the structure's order.", "Spin–orbit coupling is left out, which can move the gradients at and beside Ir. In our tests it moved some heavy elements' by next to nothing, and Bi's in Bi₂Se₃ by over half."], "caution": "Some of these results are doubtful; see the notes after them.", "values": {"sites": {"Sc1": {"Vzz_1e21_V_per_m2": -4.25, "asymmetry": 0.67, "isotope": "45Sc", "quadrupole_coupling_size_MHz": 22.6, "highest_NQR_line_MHz": 4.61}, "Sc2": {"Vzz_1e21_V_per_m2": -3.55, "asymmetry": 0.89, "isotope": "45Sc", "quadrupole_coupling_size_MHz": 18.9, "highest_NQR_line_MHz": 3.7}, "Ir1": {"Vzz_1e21_V_per_m2": 13.9, "asymmetry": 0.3, "Vzz_axis": "along c", "isotope": "191Ir", "quadrupole_coupling_size_MHz": 274, "highest_NQR_line_MHz": 139}, "Ir2": {"Vzz_1e21_V_per_m2": 16.2, "asymmetry": 0.16, "Vzz_axis": "at 35° to its shortest bond (to Ga)", "isotope": "191Ir", "quadrupole_coupling_size_MHz": 319, "highest_NQR_line_MHz": 160}, "Ga1": {"Vzz_1e21_V_per_m2": 3.75, "asymmetry": 0.44, "isotope": "69Ga", "quadrupole_coupling_size_MHz": 15.5, "highest_NQR_line_MHz": 7.99}, "Ga2": {"Vzz_1e21_V_per_m2": 5.26, "asymmetry": 0.22, "isotope": "69Ga", "quadrupole_coupling_size_MHz": 21.8, "highest_NQR_line_MHz": 11.0}, "Ga3": {"Vzz_1e21_V_per_m2": 4.8, "asymmetry": 0.08, "isotope": "69Ga", "quadrupole_coupling_size_MHz": 19.8, "highest_NQR_line_MHz": 9.93}, "Ge": {"Vzz_1e21_V_per_m2": 5.42, "asymmetry": 0.59, "isotope": "73Ge", "quadrupole_coupling_size_MHz": 25.7, "highest_NQR_line_MHz": 4.16}}}, "structure": {"cell": {"a": 9.737, "b": 4.179, "c": 6.551, "beta": 90.42}, "sites": [["Sc", "2a", 0, 0, 0], ["Sc", "2a", 0.1665, 0, 0.5003], ["Ir", "2a", 0.2859, 0, 0.9987], ["Ir", "2a", 0.8794, 0, 0.5099], ["Ga", "2a", 0.4503, 0, 0.3003], ["Ga", "2a", 0.7105, 0, 0.8036], ["Ga", "2a", 0.7163, 0, 0.2051], ["Ge", "2a", 0.4491, 0, 0.7044]], "relaxed_in": "r²SCAN", "starting_structure": "a calculated one from the Open Quantum Materials Database"}, "ground_state": {"method": "r²SCAN", "program": "dft", "energy_above_hull_meV_per_atom": 44, "magnetic_order": "none"}, "notes_on_the_results": {"notes": ["By Löwdin's projections in the DFT code, Ir1's d orbitals hold 8.14 electrons, and dxy + dx²−y² − (dxz + dyz)/2 − dz² is +0.06, with z along the axis of Vzz; Ir2's d orbitals hold 8.13 electrons, and dxy + dx²−y² − (dxz + dyz)/2 − dz² is +0.04, with z along the axis of Vzz. These counts move charge from anions to cations, so they compare only between sites with like neighbours, and to about 0.03 electron. A positive imbalance makes Vzz more positive, but uneven p orbitals, which aren't counted, often outweigh it.", "The gradient at Ir1 and Ir2 is less sure than the known error says.", "At Sc1, Sc2, Ga1, Ga2, Ga3 and Ge, a coarser mesh of k-points may change the gradient by up to a quarter, or by 0.04 × 10²¹ V/m² where it is small.", "Where the asymmetry is near 1, Vzz's sign and axis say little."]}, "run_times": {"this_property": ["r²SCAN single point with electric field gradients (8 atoms, 3,240 k-points): 2.0 min on 16 vCPUs (Intel Xeon).", "r²SCAN single point with electric field gradients on a coarser k-mesh as a check (8 atoms, 1,350 k-points): 2.9 min on 4 vCPUs (Intel Xeon).", "r²SCAN single point (8 atoms, 750 k-points): 24 s on 16 vCPUs (AMD EPYC).", "Together these used 50 vCPU-minutes."]}}